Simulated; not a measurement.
{"film": "amorphous SiOCN with 11% H", "gas": "CO₂", "method": "Plane-wave PAW DFT in VASP 6.6.1, at Γ, in fixed periodic cells with one neutral molecule or atom of the gas. The learned potential PET-MAD-S 1.6, with D3, proposed the sites and paths, and chose the optimiser's steps. Any structure here was then relaxed on r²SCAN+rVV10's own forces, with a cutoff of 400 eV and VASP's standard PAW datasets for most non-metals. Those settings also gave the vibrations, and leave multiple bonds such as N₂'s about 1% too long. Energies are single points at those structures, with more accurate datasets and a cutoff of 600 eV, in r²SCAN+rVV10, rev-vdW-DF2, PBE0-D3(BJ) and r²SCAN. The last lacks long-range dispersion, and any of them may prefer another site or path than the first's. Spin is assumed to be absent. Energies have no zero-point or thermal term, unless they say so.", "cells": "The film is modelled by 5 periodic cells, with no surface, which were chosen from 12 for a low energy and a wide gap. Each was built from chosen groups, with no dangling bond, by Wooten, Winer and Weaire's bond switching on our own rough springs, at a chosen 2.25 g/cm³, so its chemistry is assumed, and a deposited film has more defects. The learned potential PET-MAD-S 1.6 then relaxed each, with or without a brief anneal, and kept whichever of 40 or more local disturbances lowered it, and r²SCAN+rVV10 relaxed it to zero stress. This case tried 5 of them, with their atoms relaxed again in VASP.", "check_against_measurements": "This case has no verdict of its own. r²SCAN+rVV10's medians, with zero-point energy, were compared with measurements by marks that were set beforehand. For He, Ne, H₂, O₂, Ar and N₂ in plain, melt-quenched amorphous SiO₂ they're 0.07 eV from silica glass's heats of solution on average, and five bind too strongly. That passes the mark of 0.1 eV, but is 64% of their mean size, so it shows little more than that they're small. SiO₂ of ordinary density that was built by bond switching does the same.", "known_errors": "These are in r²SCAN+rVV10, with percentages of the values' mean size. A case's cells scatter by 0.12 eV (33%) on average, as a standard deviation, so a median of five is itself rough. In cells of 22 films, nearly all of light elements, eight k-points, relaxing at the final settings, or single points in a second code (our DFT code) each moved the value by at most 0.006 eV (under 2%) on average, as did eight copies of the cell with one molecule, in the learned potential. A harder search from another seed found a site more than 0.05 eV lower in 1 of 30 cells, by 0.38 eV (57% of that one).", "film_alone": {"atoms_in_a_cell": {"Si": 40, "O": 40, "N": 18, "C": 10, "H": 14}, "density_g_per_cm3": 2.34, "median_gap_at_Γ_eV": {"r²SCAN+rVV10": 4.68, "rev-vdW-DF2": 4.05, "PBE0-D3(BJ)": 6.46, "r²SCAN": 4.78}}, "definitions": "A cell's energy of solution is that of moving one molecule or atom from the vacuum to the lowest site found in that cell, and is negative where it binds. The gas has to stay whole, with no new covalent bond, though it may bind to a metal's ion, and H₂O, NH₃, HF and H₂ to any cation. The potential relaxed it from dozens of starts in each cell, and r²SCAN+rVV10 from the lowest few of those. A real film also has rare sites that cells so small lack, which could hold the first of a gas more tightly. The gas's vibrations are harmonic, with the film held. One whose force constant is negative or under 0.05 eV/Å² is listed as soft, and is raised to that wherever it's used. The film's strain energy is that of its atoms as they stand, with the gas taken away, minus the relaxed film's. Two of the film's atoms count as bonded up to 0.33 Å beyond their covalent radii's sum, but not a metal to a metal, Si or Ge, nor two cations that only share an edge. A bond is listed as broken or made only if their distance also changes by more than 0.5 Å.", "cells_with_a_value": 5, "doubts": ["Some of these results are doubtful; see the notes after them."], "free_gas_in_r²SCAN+rVV10": {"bonds_Å": [1.168, 1.168], "wavenumbers_per_cm": [650, 650, 1350, 2420]}, "median_energy_of_solution_eV": {"r²SCAN+rVV10": -0.54, "rev-vdW-DF2": -0.46, "PBE0-D3(BJ)": -0.49, "r²SCAN": -0.23}, "methods_with_dispersion_agree": {"on_the_sign": true, "spread_eV": 0.08, "as_a_percent_of_r²SCAN+rVV10's": 15}, "r²SCAN+rVV10's_median_with_the_gas's_zero-point_energy_eV": -0.51, "by_cell": {"cell 1": {"energy_above_the_free_gas_eV": {"r²SCAN+rVV10": -0.5, "rev-vdW-DF2": -0.4, "PBE0-D3(BJ)": -0.44, "r²SCAN": -0.16}, "r²SCAN+rVV10": {"zero-point_energy_above_the_free_gas's_eV": 0.03, "gas's_wavenumbers_per_cm": [40, 60, 100, 120, 150, 620, 640, 1350, 2410], "gas's_bonds_Å": [1.166, 1.171], "nearest_contacts_Å": "O···H 2.09, O···H 2.32, C···O 2.74, C···H 2.84, O···O 2.93, C···O 2.98", "gas's_Bader_charge": -0.01, "from_its_centre_to_the_untouched_film's_nearest_atom_Å": 2.66, "film's_largest_move_Å": "H 0.07", "film's_strain_energy_eV": 0.02, "film's_bonds_changed": "none", "gas's_atoms_from_its_centre_Å": "C 0.00 0.01 0.00; O -0.82 0.11 -0.82; O 0.82 -0.12 0.82", "film's_atoms_within_4_Å_of_that_centre": "H -2.43 -1.20 0.22; O 1.52 1.82 -1.38; H 1.46 -1.57 -1.85; O -0.23 -2.96 0.16; H 1.28 1.12 2.44; O -1.30 2.57 1.91; O -1.57 0.40 3.07; C -3.20 -1.05 0.99; O -0.06 1.20 -3.43; C 1.45 -2.63 -2.17; N 1.18 1.96 3.01; Si -2.50 -0.85 2.72; Si 1.04 2.22 -2.90; H -3.77 -0.15 0.71; Si 1.05 -3.67 -0.65; Si 0.21 3.16 2.26; Si 3.06 2.29 -1.02"}}, "cell 2": {"energy_above_the_free_gas_eV": {"r²SCAN+rVV10": -0.54, "rev-vdW-DF2": -0.5, "PBE0-D3(BJ)": -0.52, "r²SCAN": -0.24}, "r²SCAN+rVV10": {"zero-point_energy_above_the_free_gas's_eV": 0.02, "gas's_wavenumbers_per_cm": [50, 60, 70, 70, 90, 630, 640, 1350, 2400], "gas's_bonds_Å": [1.168, 1.171], "nearest_contacts_Å": "O···H 2.40, O···H 2.58, O···H 2.81, C···N 3.12, C···O 3.20, O···O 3.26", "gas's_Bader_charge": -0.02, "from_its_centre_to_the_untouched_film's_nearest_atom_Å": 2.93, "film's_largest_move_Å": "H 0.07", "film's_strain_energy_eV": 0.01, "film's_bonds_changed": "none", "gas's_atoms_from_its_centre_Å": "C 0.00 0.00 0.01; O 0.28 1.12 0.15; O -0.28 -1.13 -0.15", "film's_atoms_within_4_Å_of_that_centre": "H 1.58 -2.16 -1.27; H -1.62 -0.32 -2.49; N 0.06 -0.19 3.12; O 3.12 -0.69 0.12; O -2.97 1.89 -0.41; H 1.65 3.28 -0.20; H 2.10 -2.38 1.93; N 2.43 -2.27 -1.82; Si 1.56 0.67 3.40; O 2.73 -0.20 2.65; Si 0.29 -1.90 3.36; Si 3.67 0.15 1.38; N 1.34 -2.86 2.39; O 1.72 2.18 2.87"}}, "cell 3": {"energy_above_the_free_gas_eV": {"r²SCAN+rVV10": -0.61, "rev-vdW-DF2": -0.57, "PBE0-D3(BJ)": -0.57, "r²SCAN": -0.3}, "r²SCAN+rVV10": {"zero-point_energy_above_the_free_gas's_eV": 0.02, "gas's_wavenumbers_per_cm": [40, 50, 60, 80, 90, 640, 640, 1350, 2410], "gas's_bonds_Å": [1.168, 1.17], "nearest_contacts_Å": "O···H 2.70, O···H 2.93, O···H 2.99, O···H 3.02, C···O 3.08, O···H 3.12", "gas's_Bader_charge": -0.02, "from_its_centre_to_the_untouched_film's_nearest_atom_Å": 3.1, "film's_largest_move_Å": "H 0.05", "film's_strain_energy_eV": 0.01, "film's_bonds_changed": "none", "gas's_atoms_from_its_centre_Å": "C 0.00 0.00 -0.01; O 0.33 1.07 0.33; O -0.33 -1.07 -0.32", "film's_atoms_within_4_Å_of_that_centre": "O 0.23 0.58 -3.02; O -3.03 0.87 0.37; O 2.27 -2.23 1.38; H -0.32 1.29 3.24; H -2.85 -1.69 1.23; O 3.26 -1.13 -0.79; H -2.83 -2.09 -0.47; O 0.51 -1.60 3.19; O 0.90 -1.85 -3.23; O -3.10 0.36 -2.36; H -1.92 -1.88 -2.89; O 0.36 3.20 -2.28; Si -0.15 -0.78 -3.87; Si 1.24 -2.86 2.45; O 3.82 0.99 0.57; Si 3.07 -2.54 0.01"}}, "cell 4": {"energy_above_the_free_gas_eV": {"r²SCAN+rVV10": -0.54, "rev-vdW-DF2": -0.44, "PBE0-D3(BJ)": -0.49, "r²SCAN": -0.22}, "r²SCAN+rVV10": {"zero-point_energy_above_the_free_gas's_eV": 0.03, "gas's_wavenumbers_per_cm": [50, 80, 90, 110, 150, 620, 630, 1360, 2410], "gas's_bonds_Å": [1.166, 1.17], "nearest_contacts_Å": "O···H 2.18, O···H 2.34, C···O 2.84, O···N 3.02, C···O 3.02, O···O 3.09", "gas's_Bader_charge": -0.03, "from_its_centre_to_the_untouched_film's_nearest_atom_Å": 2.85, "film's_largest_move_Å": "H 0.16", "film's_strain_energy_eV": 0.01, "film's_bonds_changed": "none", "gas's_atoms_from_its_centre_Å": "C 0.00 -0.01 0.01; O 0.15 -0.90 -0.72; O -0.15 0.91 0.71", "film's_atoms_within_4_Å_of_that_centre": "O 1.61 -1.43 1.87; H 1.35 2.61 0.12; O -1.32 -1.44 2.32; N 3.12 -0.17 0.06; H -0.81 -2.12 -2.26; O -2.79 -1.70 -0.21; Si 2.95 -1.63 1.04; N 2.36 2.76 0.09; O 0.06 -3.48 1.06; Si 3.26 1.45 0.83; O 2.62 1.15 2.30; Si -1.08 -0.49 3.67; H -3.54 1.58 0.30; Si -0.92 -3.03 2.29; N -1.72 -2.52 -2.45; N 0.65 -0.16 3.89"}}, "cell 5": {"energy_above_the_free_gas_eV": {"r²SCAN+rVV10": -0.52, "rev-vdW-DF2": -0.46, "PBE0-D3(BJ)": -0.49, "r²SCAN": -0.23}, "r²SCAN+rVV10": {"zero-point_energy_above_the_free_gas's_eV": 0.02, "gas's_wavenumbers_per_cm": [50, 60, 70, 80, 110, 620, 640, 1350, 2410], "gas's_bonds_Å": [1.168, 1.17], "nearest_contacts_Å": "O···H 2.57, O···H 2.59, O···H 2.64, O···H 2.71, C···O 2.89, O···H 3.11", "gas's_Bader_charge": -0.02, "from_its_centre_to_the_untouched_film's_nearest_atom_Å": 2.89, "film's_largest_move_Å": "H 0.08", "film's_strain_energy_eV": 0.01, "film's_bonds_changed": "none", "gas's_atoms_from_its_centre_Å": "C 0.00 0.00 0.01; O -1.09 -0.42 -0.08; O 1.09 0.42 0.08", "film's_atoms_within_4_Å_of_that_centre": "O -0.75 1.86 2.08; H -0.42 -3.01 -0.49; N 0.60 -3.04 -0.51; H -1.80 -2.28 1.54; H 1.44 3.04 -0.04; Si 0.53 2.87 2.06; N 0.83 3.62 0.54; H -3.52 -1.25 -0.39; O 0.51 -2.96 2.26; O 1.86 2.11 2.62; O 2.34 -1.32 2.77; O -0.08 -0.86 3.77; Si 1.25 -3.62 0.99; H -2.08 1.73 -2.93"}}}, "notes_on_the_results": {"doubts": ["The gas broke up or bonded to the film in 78 of the learned potential's 792 relaxations to a site. Those runs are left out. Many starts force it into tight places, so that share isn't a likelihood. Such a reaction could hold it more tightly, or carry it through in another form."]}, "run_times": ["r²SCAN+rVV10 relaxation and vibrations of the free gas, in VASP (3 atoms): 608 s on 16 vCPUs (Intel Xeon).", "single points in r²SCAN+rVV10, then rev-vdW-DF2, then r²SCAN, then PBE0-D3(BJ), in VASP, 16 runs (3 to 125 atoms): 222 to 1,680 s each on 16 vCPUs (AMD EPYC, Intel Xeon).", "r²SCAN+rVV10 relaxation of the film alone, in VASP, 8 runs (122 atoms): 182 to 1,173 s each on 16 vCPUs (AMD EPYC, Intel Xeon).", "the search for sites and paths with the learned potential PET-MAD-S 1.6, 5 runs (125 atoms): 1,640 to 6,429 s each on 16 vCPUs (AMD EPYC).", "r²SCAN+rVV10 relaxation of the gas at a site, in VASP, 18 runs (125 atoms): 186 to 749 s each on 16 vCPUs (AMD EPYC, Intel Xeon).", "r²SCAN+rVV10 search for the saddle at a top, in VASP, 13 runs (125 atoms): 354 to 861 s each on 16 vCPUs (AMD EPYC, Intel Xeon).", "r²SCAN+rVV10 relaxations from both sides of the highest top, in VASP, 5 runs (125 atoms): 820 to 2,350 s each on 16 vCPUs (AMD EPYC).", "single points in r²SCAN+rVV10, in VASP, 10 runs (122 atoms): 219 to 449 s each on 16 vCPUs (AMD EPYC, Intel Xeon).", "r²SCAN+rVV10 vibrations of the gas in the held film, in VASP, 10 runs (125 atoms): 891 to 2,031 s each on 16 vCPUs (AMD EPYC, Intel Xeon)."]}